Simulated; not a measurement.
{"formula": "Rb7Au5O2", "space_group": "Immm", "property": "infrared spectrum", "method": {"name": "r²SCAN, from the harmonic vibrations at Γ and the Born charges", "program": "dft", "known_error": "In our tests of r²SCAN on 200 measured infrared and Raman lines of 41 crystals, half of the frequencies were within 1.6% and nine in ten within 7%, soft ones worst, but no intensity was compared with a measurement."}, "notes": ["By symmetry, the optical modes are 6Ag + 3B1g + 3B2g + 6B3g, seen in Raman spectra alone; 7B1u + 7B2u + 6B3u, seen in infrared spectra alone; and Au, seen in neither.", "Only a few kinds of bond are examined in naming a mode's motion, so it may also stretch others.", "The lines are at their harmonic, transverse frequencies. Stability away from Γ wasn't calculated. Intensities are areas, averaged over directions and for a mole of the formula as it's written. A relative one has the largest as 100, and is null where symmetry forbids the line. Brackets give the direction of the field that is absorbed. Only the main shares of the kinetic energy are given.", "The values leave out spin–orbit coupling.", "The remaining notes are on the crystal's structure and ground state.", "In an intermetallic compound, boride, carbide or silicide of a transition metal, the gap in r²SCAN can be too wide as well as too narrow.", "With spin–orbit coupling a gap in r²SCAN is usually too narrow, so it needn't be nearer the real one than the gap without."], "caution": "Some of these results are doubtful; see the notes after them.", "values": {"infrared_active_lines": 20, "strongest_line_cm-1": 524, "its_intensity_km_per_mol": 1065, "total_intensity_km_per_mol": 2141, "highest_polar_longitudinal_frequency_cm-1": 553, "lines": [{"frequency_cm-1": 14, "symmetry": "B2g", "relative_intensity": null, "raman_active": true, "kinetic_energy": "Au 92%"}, {"frequency_cm-1": 16, "symmetry": "B3u (∥ a)", "relative_intensity": 0, "raman_active": false, "kinetic_energy": "Au 88%"}, {"frequency_cm-1": 22, "symmetry": "B1u (∥ c)", "relative_intensity": 0, "raman_active": false, "kinetic_energy": "Au 79%, Rb 21%"}, {"frequency_cm-1": 28, "symmetry": "Ag", "relative_intensity": null, "raman_active": true, "kinetic_energy": "Au 97%"}, {"frequency_cm-1": 29, "symmetry": "B2g", "relative_intensity": null, "raman_active": true, "kinetic_energy": "Au 90%"}, {"frequency_cm-1": 31, "symmetry": "B3g", "relative_intensity": null, "raman_active": true, "kinetic_energy": "Au 84%, Rb 16%"}, {"frequency_cm-1": 36, "symmetry": "B3u (∥ a)", "relative_intensity": 0, "raman_active": false, "kinetic_energy": "Au 58%, Rb 39%"}, {"frequency_cm-1": 37, "symmetry": "Ag", "relative_intensity": null, "raman_active": true, "kinetic_energy": "Au 99%"}, {"frequency_cm-1": 37, "symmetry": "B2u (∥ b)", "relative_intensity": 0, "raman_active": false, "kinetic_energy": "Au 84%, Rb 16%"}, {"frequency_cm-1": 41, "symmetry": "B3g", "relative_intensity": null, "raman_active": true, "kinetic_energy": "Au 82%, Rb 17%"}, {"frequency_cm-1": 43, "symmetry": "B2u (∥ b)", "relative_intensity": 1, "raman_active": false, "kinetic_energy": "Au 58%, Rb 40%"}, {"frequency_cm-1": 44, "symmetry": "B1u (∥ c)", "relative_intensity": 2, "raman_active": false, "kinetic_energy": "Rb 61%, Au 38%"}, {"frequency_cm-1": 50, "symmetry": "B1u (∥ c)", "relative_intensity": 0, "raman_active": false, "kinetic_energy": "Au 56%, Rb 43%"}, {"frequency_cm-1": 51, "symmetry": "B3u (∥ a)", "relative_intensity": 0, "raman_active": false, "kinetic_energy": "Rb 69%, Au 30%"}, {"frequency_cm-1": 52, "symmetry": "B3g", "relative_intensity": null, "raman_active": true, "kinetic_energy": "Rb 72%, Au 28%"}, {"frequency_cm-1": 54, "symmetry": "Au", "relative_intensity": null, "raman_active": false, "kinetic_energy": "Rb 100%"}, {"frequency_cm-1": 58, "symmetry": "B1g", "relative_intensity": null, "raman_active": true, "kinetic_energy": "Rb 97%"}, {"frequency_cm-1": 59, "symmetry": "B3g", "relative_intensity": null, "raman_active": true, "kinetic_energy": "Rb 98%"}, {"frequency_cm-1": 60, "symmetry": "B2u (∥ b)", "relative_intensity": 0, "raman_active": false, "kinetic_energy": "Rb 68%, Au 31%"}, {"frequency_cm-1": 64, "symmetry": "B1u (∥ c)", "relative_intensity": 5, "raman_active": false, "kinetic_energy": "Rb 70%, Au 29%"}, {"frequency_cm-1": 64, "symmetry": "B3u (∥ a)", "relative_intensity": 10, "raman_active": false, "kinetic_energy": "Rb 66%, Au 34%"}, {"frequency_cm-1": 70, "symmetry": "Ag", "relative_intensity": null, "raman_active": true, "kinetic_energy": "Rb 98%"}, {"frequency_cm-1": 71, "symmetry": "B2g", "relative_intensity": null, "raman_active": true, "kinetic_energy": "Rb 83%, Au 17%"}, {"frequency_cm-1": 77, "symmetry": "B2u (∥ b)", "relative_intensity": 9, "raman_active": false, "kinetic_energy": "Rb 63%, Au 33%"}, {"frequency_cm-1": 79, "symmetry": "Ag", "relative_intensity": null, "raman_active": true, "kinetic_energy": "Rb 98%"}, {"frequency_cm-1": 84, "symmetry": "B3g", "relative_intensity": null, "raman_active": true, "kinetic_energy": "Rb 90%"}, {"frequency_cm-1": 86, "symmetry": "B2u (∥ b)", "relative_intensity": 3, "raman_active": false, "kinetic_energy": "Rb 94%"}, {"frequency_cm-1": 87, "symmetry": "B1g", "relative_intensity": null, "raman_active": true, "kinetic_energy": "Rb 90%"}, {"frequency_cm-1": 87, "symmetry": "B1u (∥ c)", "relative_intensity": 0, "raman_active": false, "kinetic_energy": "Rb 99%"}, {"frequency_cm-1": 100, "symmetry": "B1u (∥ c)", "relative_intensity": 4, "raman_active": false, "kinetic_energy": "Rb 66%, Au 34%"}, {"frequency_cm-1": 106, "symmetry": "Ag", "relative_intensity": null, "raman_active": true, "kinetic_energy": "Rb 100%"}, {"frequency_cm-1": 110, "symmetry": "B3u (∥ a)", "relative_intensity": 2, "raman_active": false, "kinetic_energy": "Rb 74%, Au 26%"}, {"frequency_cm-1": 134, "symmetry": "B2u (∥ b)", "relative_intensity": 4, "raman_active": false, "kinetic_energy": "Rb 82%, Au 16%"}, {"frequency_cm-1": 195, "symmetry": "B1g", "relative_intensity": null, "raman_active": true, "kinetic_energy": "O 87%", "motion": "turns AuO₂ groups"}, {"frequency_cm-1": 231, "symmetry": "B3g", "relative_intensity": null, "raman_active": true, "kinetic_energy": "O 92%", "motion": "turns AuO₂ groups"}, {"frequency_cm-1": 263, "symmetry": "B3u (∥ a)", "relative_intensity": 23, "raman_active": false, "kinetic_energy": "O 93%", "motion": "bends AuO₂ groups"}, {"frequency_cm-1": 289, "symmetry": "B1u (∥ c)", "relative_intensity": 36, "raman_active": false, "kinetic_energy": "O 95%", "motion": "bends AuO₂ groups"}, {"frequency_cm-1": 524, "symmetry": "B2u (∥ b)", "relative_intensity": 100, "raman_active": false, "kinetic_energy": "O 87%", "motion": "stretches Au–O antisymmetrically"}, {"frequency_cm-1": 576, "symmetry": "Ag", "relative_intensity": null, "raman_active": true, "kinetic_energy": "O 100%", "motion": "stretches Au–O symmetrically"}]}, "structure": {"cell": {"a": 5.681, "b": 9.345, "c": 16.535}, "sites": [["Rb", "2a", 0, 0, 0], ["Rb", "4h", 0, 0.2108, 0.5], ["Rb", "8l", 0, 0.278, 0.1669], ["Au", "2d", 0.5, 0, 0.5], ["Au", "4i", 0, 0, 0.3079], ["Au", "4j", 0.5, 0, 0.1523], ["O", "4g", 0, 0.2849, 0]], "relaxed_in": "r²SCAN", "starting_structure": "a measured one from the Crystallography Open Database"}, "ground_state": {"method": "r²SCAN", "program": "dft", "energy_above_hull_meV_per_atom": 4, "magnetic_order": "none"}, "notes_on_the_results": {"notes": ["The Born charges, as means over directions and each element's atoms, are 1.20 for Rb, −0.86 for Au and −2.04 for O. A line's dipole needn't follow from the mean Born charges, since their principal values run from 1.05 to 1.67 for Rb, from −1.23 to 2.21 for Au and from −2.98 to −1.40 for O.", "The lowest vibration at Γ, at 14 cm⁻¹, is too near zero to tell whether the crystal would distort."]}, "run_times": {"this_property": ["r²SCAN DFPT Γ-point phonons, permittivity and Born charges with their ground state (14 atoms, 48 k-points, further k-points of its own for the field's response): 1.8 min on 16 vCPUs (Intel Xeon).", "r²SCAN DFPT Γ-point phonons with their ground state (14 atoms, 243 k-points): 2.5 min on 16 vCPUs (Intel Xeon).", "Together these used 69 vCPU-minutes."]}}